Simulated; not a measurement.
{"formula": "Y3Ni3Zn8", "space_group": "Immm", "property": "optical response and colour of a metal", "method": {"name": "r²SCAN", "program": "dft", "known_error": "In our tests on 21 metals, its reflectance near 633 nm missed the measured one by 4 percentage points in the median, but by 19 to 28 in copper, TiN and AuAl₂, and in an earlier test by 38 in VN."}, "notes": ["The spectrum is that of independent particles, without local fields or spin–orbit coupling. The free electrons' damping isn't calculated, but taken as 0.1 eV. The transitions between bands are smeared by 0.1 eV, and their lifetimes, which would smooth peaks and dips, are left out.", "A reflectance is a flat surface's at normal incidence, and the colour is that of its mirror reflection in daylight. They and ε are means over polarisations. The film is free-standing and has that mean ε, and the sunlight is AM1.5G. The sphere is far smaller than the wavelength, and a value for a range is a mean over photon energy.", "The lowest plasmon is taken as the first energy at which ε₁ rises through zero with an ε₂ under 2, or under 5 if that zero is sharp. The strongest peak of energy loss can lie far higher. Over 8 eV ε₁ often grazes zero, so the plasmon can be many eV wide, and another zero could have counted. Its energy hasn't been tested against measurement."], "values": {"unscreened_plasma_energy_of_free_electrons_eV": 3.79, "least_unscreened_plasma_energy_over_polarisations_eV": 2.97, "polarisation_of_plasmon_and_onset": "along a", "lowest_plasmon_eV": 13.56, "interband_onset_eV": null, "reflectance_percent": {"450 nm": 55, "550 nm": 61, "633 nm": 66, "650 nm": 66}, "permittivity_at_633_nm": {"ε1": -11, "ε2": 18}, "interband_ε2": {"0.5 eV": 126, "0.75 eV": 65, "1 eV": 42, "1.25 eV": 33, "1.5 eV": 24, "2 eV": 17, "3 eV": 9.4, "5 eV": 6.2}, "plasmonic_quality_−ε1/ε2_at_633_nm": 0.59, "colour_CIELAB": {"L*": 83, "a*": 1, "b*": 5, "C*": 5}, "sunlight_absorbed_by_an_opaque_piece_percent": 33, "daylight_through_a_10_nm_film_percent": 28, "width_of_hyperbolic_range_eV": 0.0, "absorption_of_a_small_sphere_in_water_um2_per_um3": {"400 to 700 nm": 21, "700 to 1350 nm": 4.3}, "mean_interband_ε2_from_800_to_2500_nm": 51}, "structure": {"cell": {"a": 4.163, "b": 9.055, "c": 12.265}, "sites": [["Y", "2a", 0, 0, 0], ["Y", "4i", 0, 0, 0.3222], ["Ni", "2d", 0.5, 0, 0.5], ["Ni", "4h", 0, 0.2095, 0.5], ["Zn", "8l", 0, 0.2831, 0.1158], ["Zn", "8l", 0, 0.3574, 0.3308]], "relaxed_in": "r²SCAN", "starting_structure": "a calculated one from the Alexandria database"}, "ground_state": {"method": "r²SCAN", "program": "dft", "energy_above_hull_meV_per_atom": 44, "magnetic_order": "none"}, "notes_on_the_results": {"notes": ["The free electrons' plasma energy is 3.79 eV (4.5 along a, 3.0 along b and 3.8 along c). The plasmon is given for light polarised along a, where the crystal conducts best. That polarisation's ε₁ first rises through zero at 4.55 eV, but with an ε₂ of 5.4 that is too damped to count as a plasmon. The lowest zero that is sharp, or has little loss, is the plasmon at 13.56 eV.", "For light polarised along a, the ε₂ of the transitions between bands is already over 1 at 0.3 eV, the lowest energy that is looked at, so no onset is given. A clear window, in which it stays under 1 just above the plasmon, is looked for only where the plasmon lies under 5 eV.", "The absorption of a small sphere of it in water has no strong, clear peak between 0.5 and 5 eV, but rises to 71 μm² per μm³ by 5 eV. The sphere's plasmon needs ε₁ near −3.5 and a small ε₂.", "From 4.55 eV to 4.89 eV, ε₁ is negative for one polarisation and positive for another, and that is the widest of several such stretches. But to count as hyperbolic it has to be larger in size than ε₂ in both, and no such range is 0.05 eV wide. Within that stretch it comes nearest at 4.72 eV, where ε is 1.5 + 6.1i along a, −1.4 + 5.3i along b and −0.50 + 5.7i along c."]}, "run_times": {"this_property": ["r²SCAN single point with independent-particle optics (14 atoms, 288 k-points, 144-point k-mesh for the optics, 193 bands, k·p interpolation between the k-points): 3.3 min on 4 vCPUs (Intel Xeon)."]}}